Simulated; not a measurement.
{"formula": "CoGa3", "space_group": "P4_2/mnm", "property": "relaxed structure and ground state", "method": {"name": "r²SCAN", "program": "ABINIT 10.8.3", "in_general": "The crystal is relaxed with density functional theory in ABINIT, a plane-wave PAW code, using r²SCAN, a meta-GGA functional, with spin. DFT starts from a learned potential's guess (PET-MAD or PET-OMat) where that lies near the starting structure, and from the starting structure too where the guess goes far. A few collinear magnetic orders are tried wherever a moment survives, and the relaxation keeps the starting symmetry unless such an order lowers it. All this is at 0 K, for perfectly ordered crystals, without zero-point energy, spin–orbit coupling, a Hubbard U or long-range dispersion forces. ABINIT's PAW files are the JTH set, which was made with PBE.", "caveats": ["r²SCAN puts the magnetic metals Cr, Fe and Co too low in energy beside many of their compounds, so one that has been made can seem unstable, most of all where that element is among its competing phases. In our tests, the formation energies of CoSb, Co₂P, Zr₂Co, HfCo₂, FeGe, FeSi and Cr₃Si lay about 0.1 to 0.2 eV per atom above measured ones, but those of Pt's alloys with Cr or Fe (CrPt₃, FePt, FePt₃ and Fe₃Pt) lay about as far below."]}, "notes": ["r²SCAN puts the magnetic metals Cr, Fe and Co too low in energy beside many of their compounds, so one that has been made can seem unstable, most of all where that element is among its competing phases. In our tests, the formation energies of CoSb, Co₂P, Zr₂Co, HfCo₂, FeGe, FeSi and Cr₃Si lay about 0.1 to 0.2 eV per atom above measured ones, but those of Pt's alloys with Cr or Fe (CrPt₃, FePt, FePt₃ and Fe₃Pt) lay about as far below."], "structure": {"cell": {"a": 6.187, "c": 6.404}, "sites": [["Co", "4f", 0.156, 0.156, 0], ["Ga", "4c", 0, 0.5, 0], ["Ga", "8j", 0.348, 0.348, 0.2578]], "relaxed_in": "r²SCAN", "starting_structure": "a measured one from the Crystallography Open Database", "before_relaxation": {"space_group": "P4_2/mnm", "cell": {"a": 6.23, "c": 6.431}, "sites": [["Co", "4f", 0.1538, 0.1538, 0], ["Ga", "4c", 0, 0.5, 0], ["Ga", "8j", 0.348, 0.348, 0.2546]]}}, "values": {"volume_Å3_per_atom": 15.32, "density_g_per_cm3": 7.27, "formation_energy_eV_per_atom": -0.185, "band_gap_eV": 0.0, "magnetic_order": "none"}, "measured": ["Measured at an unlisted temperature: a = 6.230 Å and c = 6.431 Å (Journal of Solid State Chemistry 164, 100, 2002; COD 1536084). The relaxed volume is 1.8% smaller. In the measured cell, the relaxed fractional coordinates put every atom within 0.03 Å of its measured place."], "notes_on_the_results": {"notes": ["Relaxed CoGa₃: space group P4_2/mnm, 16 atoms in the primitive cell, 15.32 Å³ per atom, 7.27 g/cm³", "Neighbours: Co has 8 Ga (2 at 2.34, 2 at 2.36 and 4 at 2.46 Å) and 1 Co at 2.73 Å. Ga1 has 2 Co at 2.34 Å (180° apart) and 8 Ga (4 at 2.82 and 4 at 2.87 Å). Ga2 has 3 Co (1 at 2.36 and 2 at 2.46 Å) and 5 Ga (1 at 2.66, 2 at 2.82 and 2 at 2.87 Å).", "Formation energy: −0.185 eV per atom, from ferromagnetic fcc Co (space group Fm-3m, lower in r²SCAN than its usual form) and α-Ga (space group Cmce).", "Magnetism: no moments. No lower state came from starting with parallel or opposed spins.", "Band gap (r²SCAN): none, as the valence and conduction bands overlap, by at least 0.67 eV. The density of states at the Fermi level, averaged over about 0.1 eV, is 0.20 per eV per atom."]}, "run_times": {"this_calculation": ["ABINIT, r²SCAN single point, 13 runs: from 5.1 min (16 atoms, 128 k-points, light settings) to 66 min (32 atoms, 4×4×4 k-mesh, spin-polarised, light settings) on 16 vCPUs, summing to 4.7 h.", "The learned potential PET-OMat, finite-difference Hessian to precondition DFT's relaxation (16 atoms): 10 s on 4 vCPUs (AMD EPYC).", "ABINIT, r²SCAN relaxation (16 atoms, 5×5×5 k-mesh, 3 steps): 22 min on 16 vCPUs (AMD EPYC).", "ABINIT, r²SCAN single point with band energies (16 atoms, 192 k-points, bands at 255 k-points): 19 min on 16 vCPUs (Intel Xeon).", "Together these used 86 vCPU-hours."]}}